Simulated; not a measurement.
{"step": "Al(C2H5)(hfac)* → Al(hfac)* + C2H5*", "abbreviations": {"hfac": "hexafluoroacetylacetonate, C5HO2F6"}, "face": "θ-CuAl₂(001)", "about": "Part of a network of reactions for the thermal atomic layer deposition of CuAl2 on itself. The slab was cut from the crystal at rev-vdW-DF2's lattice (a = 6.044, c = 4.870 Å), and is 7.1 Å thick, with its lowest 55% of atoms held and Al outermost. In rev-vdW-DF2 it had the lowest surface energy of 29 endings of 9 low-index faces that aren't polar, each in its smallest cell, at chemical potentials midway between those of the film's equilibria with its two neighbouring solids. In rev-vdW-DF2's tests of this slab with Cl, CO and an adatom, a finer k-mesh than the energies' moved an energy of adsorption by up to 0.07 eV (5.8%), a wider cell (where the site was the same) by 0.02 eV (1.8%), and more held layers by 0.10 eV (8.0%), where the percentages are of those energies' mean size. The film is taken to be this form of the crystal, though it may grow in another, or be amorphous.", "method": "Plane-wave PAW DFT in our DFT code. rev-vdW-DF2 made the structures and vibrations, from starts that learned potentials proposed, and r²SCAN+rVV10, optB88-vdW and RPBE are single points on those structures. optB88-vdW is close kin to rev-vdW-DF2, so their agreement shows little, and RPBE has no dispersion, so it binds large fragments too weakly. A star marks what is adsorbed. Each fragment is alone in its cell on a clean face, where a film that grows is crowded and rough. Energies are electronic, with no zero-point energy unless they say so. The slab is Al80Cu30, with its lowest 60 atoms held, in a cell of 1.83 nm² by 25 Å, with a dipole correction. Its k-mesh is 2×2 shifted for structures and 3×3 for energies, which are extrapolated from a Gaussian smearing of 0.2 eV. Each energy had a search for lower electronic states. rev-vdW-DF2's also tested for a magnet, and the other methods have spin only where it found one. Wavenumbers are with the slab held still, so by the reduced mass the stretch of a bond to one of its atoms is too low, by up to about half where that atom is much the lighter. Reactants and products are each at their lowest found, and apart, from runs that aren't among those timed here. Atoms count as bonded within 1.22 times the sum of their covalent radii plus 0.1 Å, and hollows of different stacking aren't told apart.", "search": "The learned potential PET-MAD began 18 scans and 40 guesses with the bonds half made, and refined the lowest, which it also tried at 24 other places. Another learned potential climbed from 32 copies of the lowest tops. DFT tried 2 of the lowest paths, and a lower one may exist. Moves between sites and conformers are taken to be faster than the step. One calculator jumped between all these structures, which is the likely cause of any warning on its trajectory's energy.", "known_errors": ["Against 15 barriers of small molecules on Ru, Rh, Ir and NiAl, derived from measurements (three are those of functionals that match molecular beams, one of them RPBE), the mean absolute error was 0.41 eV (46% of the mean size) in rev-vdW-DF2, 0.50 (55%) in r²SCAN+rVV10, 0.35 (39%) in optB88-vdW and 0.16 (18%) in RPBE. On average rev-vdW-DF2 put the 7 from the gas 0.56 eV (77%) too low, the 5 splittings on the surface 0.29 eV (31%) too low and the 3 recombinations 0.28 eV (22%) too high. In rev-vdW-DF2, 29 differences between them of over 0.2 eV (0.87 on average) were 58% off, and 86% had the right sign. So rev-vdW-DF2 missed our pass mark (0.2 eV and 25%, with differences under 50% off and 85% right in sign). RPBE met it. Trends between faces are barely tested. No measured case had a halogen, a precursor or a large ligand, or was on Mo or a silicide.", "In all 26 whole reactions that were checked against tabulated enthalpies (of metal halides, carbonyls and RuO₄), all four methods put the way from the gaseous precursor to the film too far uphill, by a mean 1.6 to 1.9 eV a molecule (47% to 57% of the mean size). Their spread doesn't show this error, and how it's shared among the steps is unknown.", "A random 162 steps were searched again on PET-MAD alone, about three times as hard and from another seed. In rev-vdW-DF2 its top was over 0.1 eV lower (about 14% of a typical barrier) in 24, and that much higher in 11. Only 10 of the lower ones were converged saddles that lead to the products, and those were at most 0.5 eV lower.", "As a test of the program alone, VASP made r²SCAN+rVV10 single points on the same structures for 1099 steps of smaller fragments without spin. Its barriers differed from our DFT code's by a mean 0.004 eV (0.6% of their mean size), and by at most 0.03."], "outcome": "The top is a saddle that was converged on DFT's forces, with a negative curvature along its mode. DFT relaxations from its two sides gave the structures before and after it. Those could stop at 0.05 eV/Å, so either may be a shelf and no true minimum.", "top_above_the_reactants_eV": {"rev-vdW-DF2": 1.15, "r²SCAN+rVV10": 1.29, "optB88-vdW": 1.16, "RPBE": 1.1, "range": "0.19 eV, 16% of their mean size (0.14 eV without RPBE)"}, "reaction_energy_eV": {"rev-vdW-DF2": 0.85, "r²SCAN+rVV10": 0.87, "optB88-vdW": 0.91, "RPBE": 0.97, "range": "0.12 eV, 13% of their mean size (0.06 eV without RPBE)", "signs": "agree"}, "rates": {"about": "By transition-state theory, at kT/h over the highest in free energy of the top and the two sides, with no tunnelling, diffusion or count of equivalent paths. Where two fragments meet, a constant is per site, and is to be multiplied by both coverages. The adsorbate's atoms vibrate harmonically on a rigid slab, with imaginary modes and those under 50 cm⁻¹ raised to that, which understates the entropy of what is loosely bound.", "°C": [200, 300, 400], "forward": {"rev-vdW-DF2_zero_point_change_to_the_top_eV": -0.05, "rev-vdW-DF2_prefactor_over_the_top_at_300_°C_per_s": "3.0e+12", "log10_rate_constant_per_s": {"rev-vdW-DF2": [0.7, 2.8, 4.3], "r²SCAN+rVV10": [-0.7, 1.6, 3.3], "optB88-vdW": [0.6, 2.7, 4.2], "RPBE": [1.3, 3.3, 4.7], "range": [2.0, 1.7, 1.4], "range_without_RPBE": [1.4, 1.2, 1.0]}}, "backward": {"rev-vdW-DF2_zero_point_change_to_the_top_eV": 0.0, "rev-vdW-DF2_prefactor_over_the_top_at_300_°C_per_s": "1.6e+12", "log10_rate_constant_per_s": {"rev-vdW-DF2": [9.0, 9.6, 10.0], "r²SCAN+rVV10": [7.9, 8.6, 9.1], "optB88-vdW": [9.5, 10.0, 10.3], "RPBE": [10.9, 11.1, 11.3], "range": [3.0, 2.5, 2.2], "range_without_RPBE": [1.6, 1.4, 1.2]}}}, "in_rev-vdW-DF2": {"apart": {"Al(C2H5)(hfac)*": "Al to 3 Al; O to 1 Al (×2); C to 1 Al", "Al(hfac)*": "Al to 4 Al and 1 Cu; O to 1 Al (×2); C to 1 Al", "C2H5*": "C to 1 Al"}, "along_the_path": {"before": {"eV_against_the_top_on_the_structures_mesh": -1.16, "parting_Al1–C2_Å": 1.96, "bonded": "Al to 3 Al; O to 1 Al (×2); C to 1 Al"}, "top": {"eV_against_the_top_on_the_structures_mesh": 0.0, "parting_Al1–C2_Å": 2.96, "bonded": "Al to 2 Al; C to 1 Al (×2); O to 1 Al"}, "after": {"eV_against_the_top_on_the_structures_mesh": -0.22, "parting_Al1–C2_Å": 4.1, "bonded": "Al to 3 Al and 1 Cu; C to 1 Al (×2); O to 1 Al"}}, "at_the_top": {"bonds_to_the_slab_Å": {"Al1–Al(s)": [2.48, 3.03], "C2–Al(s)": [2.05], "C13–Al(s)": [2.16], "O14–Al(s)": [1.97]}, "own_bonds_Å": {"C2–C5": 1.53, "Al1–O9": 1.75, "O9–C10": 1.35, "C10–C11": 1.35, "C11–C13": 1.49, "Al1–O14": 1.82, "C13–O14": 1.49, "C13–C15": 1.52, "C15–F16": 1.36, "C15–F17": 1.37, "C15–F18": 1.36, "C10–C19": 1.52, "C19–F20": 1.35, "C19–F21": 1.36, "C19–F22": 1.35}, "bader_charge_e": -2.18, "bader_charges_e": {"Al1": 1.16, "C2": -0.62, "C5": 0.03, "O9": -1.32, "C10": 0.57, "C11": -0.07, "C13": -0.06, "O14": -1.41, "C15": 1.7, "F16": -0.64, "F17": -0.66, "F18": -0.62, "C19": 1.73, "F20": -0.62, "F21": -0.64, "F22": -0.63}, "work_function_eV": {"clean": 4.06, "with_it": 4.5}, "largest_move_of_a_slab_atom_Å": 0.67, "wavenumbers_cm-1": "19i 31 39 51 55 59 65 81 91 106 122 128 158 183 207 215 223 230 268 287 309 355 379 381 416 434 489 502 527 530 543 600 623 651 679 722 736 778 794 840 853 915 921 978 1005 1046 1066 1077 1101 1118 1136 1167 1173 1247 1331 1359 1373 1427 1441 1608 2681 2913 2913 2968 2982 3097", "structure_Å": "Al1 0.00 0.00 2.07; C2 2.49 -1.55 2.51; H3 2.68 -2.59 2.85; H4 1.48 -1.36 2.98; C5 3.51 -0.59 3.12; H6 4.53 -0.84 2.78; H7 3.32 0.46 2.83; H8 3.51 -0.62 4.22; O9 -1.07 0.23 3.44; C10 -1.66 1.44 3.46; C11 -1.17 2.60 2.95; H12 -1.79 3.49 3.07; C13 0.14 2.83 2.27; O14 0.90 1.58 1.98; C15 1.01 3.67 3.20; F16 0.42 4.87 3.42; F17 2.26 3.92 2.70; F18 1.21 3.08 4.40; C19 -3.03 1.40 4.12; F20 -2.93 1.03 5.42; F21 -3.84 0.49 3.51; F22 -3.67 2.59 4.08; Al(s) 1.66 1.67 0.16; Al(s) -0.43 -0.87 -0.21; Al(s) 2.43 -1.65 0.46; Al(s) -0.41 3.71 0.38"}}, "notes": ["Whatever has over nine atoms other than H is in a wider cell than the rest. Each energy is taken against its own cell's clean slab."], "run_times": ["a search for a fragment's poses with the learned potential PET-MAD (132 atoms): 1,641 s on 16 vCPUs (AMD EPYC).", "a search for a step's saddles with the learned potential PET-MAD (132 atoms): 2,256 s on 16 vCPUs (AMD EPYC).", "rev-vdW-DF2 search for a saddle and its ends in our DFT code, with the learned potential PET-MAD choosing the steps, 2 runs (132 atoms): 396 to 1,991 s each on 16 vCPUs (AMD EPYC, Intel Xeon).", "rev-vdW-DF2 relaxation of a slab in our DFT code (110 atoms): 31 s on 16 vCPUs (AMD EPYC).", "rev-vdW-DF2 single point on a slab in our DFT code, with a search for lower electronic states, 3 runs (110 to 132 atoms): 31 to 326 s each on 16 vCPUs (AMD EPYC).", "r²SCAN+rVV10 single point on a slab in our DFT code, with a search for lower electronic states, 2 runs (110 to 132 atoms): 165 to 355 s each on 16 vCPUs (AMD EPYC).", "optB88-vdW single point on a slab in our DFT code, with a search for lower electronic states, 2 runs (110 to 132 atoms): 66 to 74 s each on 16 vCPUs (AMD EPYC).", "RPBE single point on a slab in our DFT code, with a search for lower electronic states, 2 runs (110 to 132 atoms): 41 to 102 s each on 16 vCPUs (AMD EPYC).", "searches for saddles and their ends with a learned potential, and not DFT (132 atoms): 47 s on one shared H100.", "rev-vdW-DF2 force constants of an adsorbate by finite differences in our DFT code, 4 runs (132 atoms): 945 to 1,943 s each on 16 vCPUs (AMD EPYC)."]}